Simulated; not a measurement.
{"formula": "TlPbVBr6", "space_group": "P312", "property": "band gap", "method": {"name": "HSE06, without phonons or spin–orbit coupling, but for the values that name the coupling", "program": "dft", "known_error": "In our tests on 44 magnetic insulators of 3d metals, HSE06 missed the measured gap, mostly an edge of absorption, by 0.7 eV on average, and was usually too wide."}, "notes": ["The least direct gap is taken within one spin.", "HSE06's band edges were sought on its k-mesh, at points where the ground state's bands lie at or near their edges, and where its own levels pointed to a narrower gap. So a place that symmetry doesn't fix is usually taken from those bands, and is only rough.", "HSE06 can hold up moments and open a false gap in a compound that is really a metal, as many with one d electron or a mixed valence are.", "That is with the moments along c, and is only an estimate, since a magnet's band edges may be other states in the two methods.", "Coordinates of k are in the reciprocal axes of the conventional cell.", "The remaining notes are on the crystal's structure and ground state.", "r²SCAN+U+rVV10 can choose the wrong magnetic order, or give one to a crystal that really has none."], "caution": "The crystal's structure or ground state is in some doubt; see the notes after the results.", "values": {"band_gap_eV": 2.07, "gap_type": "indirect", "valence_top_at": "near k = (0.33, 0.33, 0.14)", "conduction_bottom_at": "near k = (0.67, −0.33, 0.05)", "least_direct_gap_eV": 2.11, "least_direct_gap_at": "near k = (0.33, 0.33, 0.14)", "band_gap_with_spin_orbit_eV": 1.98, "sizes_of_the_largest_moments_within_atomic_spheres_μB": {"V": 1.85}}, "structure": {"cell": {"a": 7.319, "c": 6.652}, "sites": [["Tl", "1a", 0, 0, 0], ["Pb", "1d", "1/3", "2/3", 0.5], ["V", "1f", "2/3", "1/3", 0.5], ["Br", "6l", 0.3883, 0.0457, 0.7268]], "relaxed_in": "r²SCAN+U+rVV10 (U = 1 eV on V)", "starting_structure": "a calculated one from the Alexandria database"}, "ground_state": {"method": "r²SCAN+U+rVV10", "program": "dft", "energy_above_hull_meV_per_atom": 63, "band_gap_eV": 0.99, "band_gap_with_spin_orbit_eV": 0.91, "magnetic_order": "ferromagnetic", "kind_of_order_is_decided_in_this_method": false}, "notes_on_the_results": {"notes": ["At their nearest, the two edges' k-points lie 0.18 Å⁻¹ apart.", "Both edges belong to the majority spin.", "The gap with spin–orbit coupling is HSE06's, less the 0.09 eV that the coupling takes from the gap in r²SCAN+U+rVV10 on this structure.", "The coupling changes the ground state's gap by at most a third, and on average narrows its direct gaps by under a third of the least one, so the bands are taken not to be inverted by it.", "The remaining notes are on the crystal's structure and ground state.", "The magnetic order is undecided, since the lowest states are too close to rank with confidence.", "The gap depends on the order: in r²SCAN+U+rVV10 and on the same k-points, another state, with opposed spins and no net moment, has a gap that is 0.13 eV wider."]}, "run_times": {"this_property": ["HSE06 single point with band energies (9 atoms, 36 k-points, bands at 4 k-points, spin-polarised): 58 s on 16 vCPUs (Intel Xeon)."]}}